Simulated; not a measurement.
{"formula": "LaYO2(O2)", "space_group": "Cm", "property": "phonon spectrum", "method": {"name": "harmonic phonons by finite displacements in r²SCAN", "program": "The DFT code for the forces and phonopy 4.13 for the interpolation, with our own scripts for the force constants and sums", "known_error": "In our tests of r²SCAN on insulators without moments, the highest optical frequency at Γ, without any longitudinal shift, was typically 1.3% from the measured one (91 crystals) and the entropy at 298 K 1.2% (62), with nine in ten within about 6 and 4%, but one soft polar mode was 30% too low."}, "notes": ["The force constants are from frozen waves at 14 distinct wavevectors, on a superlattice that is at least 15 Å across.", "The LO–TO splitting is from Born charges and ε∞ found by perturbation theory with r²SCAN.", "The optical frequencies at Γ are without the shift of the longitudinal modes.", "The sums over the modes are given whether or not the crystal survives to each temperature, and leave out anharmonicity and thermal expansion.", "An instability between the calculated wavevectors could be missed, as could a weak one to a uniform strain.", "The Debye temperature is that of a Debye spectrum with the same mean frequency, and can lie far from the usual one, which rests on the sound waves.", "The dispersion's lines are in the reciprocal axes of the conventional cell, and run from Γ up to the wave that doubles the primitive cell. A point with * is interpolated, which is least sure for the lowest branches, and can make a real mode imaginary. At ζ = 0 the longitudinal modes have their shift for that direction.", "Wavevectors q are in the reciprocal axes of the conventional cell.", "The remaining notes are on the crystal's structure and ground state.", "The gap in r²SCAN is typically 20 to 30% too narrow, by our tests."], "values": {"has_imaginary_modes": false, "highest_frequency_cm-1": 856, "optical_frequencies_at_gamma_cm-1": [118, 119, 209, 222, 228, 277, 314, 318, 369, 371, 404, 414, 429, 449, 853], "highest_longitudinal_frequency_at_gamma_cm-1": 856, "frequencies_at_zone_boundary_cm-1": {"q = (0, 0, 1/2)": [66, 71, 101, 104, 133, 170, 212, 227, 312, 314, 373, 381, 395, 406, 413, 438, 538, 854], "q = (1/2, 1/2, 0)": [89, 127, 143, 171, 201, 216, 229, 248, 267, 293, 313, 332, 364, 373, 407, 498, 526, 852], "q = (1/2, 1/2, 1/2)": [94, 108, 136, 147, 202, 220, 234, 258, 281, 291, 320, 337, 361, 367, 409, 490, 527, 852], "q = (1, 0, 0)": [106, 113, 154, 162, 193, 221, 224, 265, 289, 300, 324, 346, 356, 365, 413, 478, 509, 853], "q = (1, 0, 1/2)": [114, 117, 147, 158, 199, 231, 237, 260, 269, 303, 327, 335, 348, 367, 415, 476, 516, 852]}, "dispersion_cm-1": {"(ζ, 0, 0)": {"ζ = 0": [0, 0, 0, 118, 119, 219, 228, 256, 297, 315, 318, 371, 404, 414, 429, 449, 547, 855], "ζ = 1/4*": [41, 47, 71, 124, 136, 215, 232, 250, 296, 312, 320, 368, 377, 413, 424, 466, 541, 855], "ζ = 1/2": [77, 85, 133, 136, 172, 206, 231, 244, 298, 303, 318, 354, 360, 403, 414, 481, 530, 854], "ζ = 3/4*": [99, 107, 149, 162, 196, 207, 221, 258, 292, 298, 320, 350, 351, 379, 414, 482, 516, 853], "ζ = 1": [106, 113, 154, 162, 193, 221, 224, 265, 289, 300, 324, 346, 356, 365, 413, 478, 509, 853]}, "(0, ζ, 0)": {"ζ = 0": [0, 0, 0, 118, 119, 209, 222, 276, 277, 318, 326, 369, 404, 412, 429, 449, 560, 853], "ζ = 1/4*": [64, 74, 118, 132, 162, 205, 218, 250, 279, 299, 325, 356, 371, 403, 415, 491, 546, 853], "ζ = 1/2": [115, 122, 152, 188, 194, 204, 218, 224, 265, 310, 322, 333, 352, 377, 419, 500, 516, 853], "ζ = 3/4*": [118, 137, 158, 186, 200, 208, 212, 248, 280, 299, 325, 339, 346, 356, 427, 494, 504, 853], "ζ = 1": [106, 113, 154, 162, 193, 221, 224, 265, 289, 300, 324, 346, 356, 365, 413, 478, 509, 853]}, "(0, 0, ζ)": {"ζ = 0": [0, 0, 0, 118, 119, 210, 228, 231, 315, 318, 368, 371, 401, 408, 414, 432, 539, 854], "ζ = 1/8*": [22, 24, 39, 117, 118, 209, 226, 228, 314, 317, 370, 371, 399, 409, 414, 433, 539, 854], "ζ = 1/4*": [42, 46, 77, 113, 114, 203, 217, 228, 313, 315, 372, 375, 396, 410, 414, 436, 538, 854], "ζ = 3/8*": [59, 63, 103, 107, 116, 185, 213, 227, 313, 314, 373, 379, 395, 408, 413, 437, 538, 854], "ζ = 1/2": [66, 71, 101, 104, 133, 170, 212, 227, 312, 314, 373, 381, 395, 406, 413, 438, 538, 854]}}, "density_of_states": {"bin_width_cm-1": 50, "percent_of_modes": [1, 5, 13, 9, 16, 9, 13, 11, 7, 5, 6, 0, 0, 0, 0, 0, 0, 6]}, "mean_frequency_cm-1": 312, "mean_frequency_by_element_cm-1": {"La": 151, "Y": 182, "O": 385}, "debye_temperature_of_the_mean_frequency_K": 599, "widest_gap_cm-1": 292, "branch_groups": [{"branches": 17, "range_cm-1": [0, 560], "kinetic_energy_percent": {"O": 65, "La": 18, "Y": 18}}, {"branches": 1, "range_cm-1": [852, 856], "kinetic_energy_percent": {"O": 100}}], "zero_point_energy_meV_per_atom": 58.0, "vibrational_free_energy_meV_per_atom": {"50 K": 58, "100 K": 56, "200 K": 46, "298 K": 28, "600 K": -65, "1000 K": -246}, "vibrational_entropy_J_per_K_mol_atoms": {"50 K": 1.2, "100 K": 5.0, "200 K": 14.0, "298 K": 21.4, "600 K": 36.9, "1000 K": 49.2}, "isochoric_heat_capacity_J_per_K_mol_atoms": {"50 K": 2.9, "100 K": 8.9, "200 K": 16.8, "298 K": 20.3, "600 K": 23.5, "1000 K": 24.4}, "isochoric_specific_heat_at_298_K_J_per_g_K": 0.417, "mean_on_site_force_constant_N_per_m": {"La": 232, "Y": 206, "O": 167}, "rms_displacement_along_one_axis_at_298_K_Å": {"La": 0.066, "Y": 0.068, "O": 0.083}, "rms_displacement_along_one_axis_at_0_K_Å": {"La": 0.031, "Y": 0.035, "O": 0.058}, "rms_displacement_by_axis_at_298_K_Å": {"La": {"a": 0.065, "b": 0.065, "c": 0.068}, "Y": {"a": 0.071, "b": 0.07, "c": 0.063}, "O": {"a": 0.082, "b": 0.085, "c": 0.082}}}, "structure": {"cell": {"a": 6.66, "b": 3.981, "c": 6.462, "beta": 98.01}, "sites": [["La", "2a", 0, 0, 0], ["Y", "2a", 0.398, 0, 0.4614], ["O", "2a", 0.0522, 0, 0.387], ["O", "2a", 0.3546, 0, 0.1062], ["O", "2a", 0.624, 0, 0.7869], ["O", "2a", 0.7826, 0, 0.6462]], "relaxed_in": "r²SCAN", "starting_structure": "a calculated one from the Alexandria database"}, "ground_state": {"method": "r²SCAN", "program": "dft", "energy_above_hull_meV_per_atom": 28, "magnetic_order": "none"}, "notes_on_the_results": {"notes": ["The zone's boundary is listed only where a wave doubles the cell. The softest mode there has 60% of its kinetic energy on La, 28% on Y and 13% on O, and moves the atoms mostly along b. La moves furthest."]}, "run_times": {"this_property": ["r²SCAN single point, 211 runs: from 8 s (6 atoms, 128 k-points) to 36 s (24 atoms, 32 k-points) on 4 vCPUs (AMD EPYC), summing to 76 min.", "r²SCAN DFPT permittivity and Born charges with their ground state (6 atoms, 108 k-points, further k-points of its own for the field's response): 14 s on 4 vCPUs (Intel Xeon Platinum 8259CL).", "phonopy, phonon spectrum and thermal properties from given force constants (6 atoms): 2 s on 4 vCPUs (Intel Xeon).", "phonopy, phonon density of states from given force constants (6 atoms): 2 s on 4 vCPUs (Intel Xeon).", "phonopy, phonon dispersion from given force constants (6 atoms): 1 s on 4 vCPUs (Intel Xeon).", "Together these used 5.1 vCPU-hours."]}}